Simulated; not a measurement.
{"formula": "SrMg4Ga", "space_group": "Cmcm", "property": "optical response and colour of a metal", "method": {"name": "r²SCAN", "program": "dft", "known_error": "In our tests on 21 metals, its reflectance near 633 nm missed the measured one by 4 percentage points in the median, but by 19 to 28 in copper, TiN and AuAl₂, and in an earlier test by 38 in VN."}, "notes": ["The spectrum is that of independent particles, without local fields or spin–orbit coupling. The free electrons' damping isn't calculated, but taken as 0.1 eV. The transitions between bands are smeared by 0.1 eV, and their lifetimes, which would smooth peaks and dips, are left out.", "A reflectance is a flat surface's at normal incidence, and the colour is that of its mirror reflection in daylight. They and ε are means over polarisations. The film is free-standing and has that mean ε, and the sunlight is AM1.5G. The sphere is far smaller than the wavelength, and a value for a range is a mean over photon energy. The dip is the lowest clear local minimum from 390 to 750 nm, and its place is only rough.", "The lowest plasmon is taken as the first energy at which ε₁ rises through zero with an ε₂ under 2, or under 5 if that zero is sharp. The strongest peak of energy loss can lie far higher. Over 8 eV ε₁ often grazes zero, so the plasmon can be many eV wide, and another zero could have counted. Its energy hasn't been tested against measurement."], "values": {"unscreened_plasma_energy_of_free_electrons_eV": 4.0, "least_unscreened_plasma_energy_over_polarisations_eV": 3.41, "polarisation_of_plasmon_and_onset": "along a", "lowest_plasmon_eV": 10.9, "interband_onset_eV": null, "reflectance_percent": {"450 nm": 71, "550 nm": 69, "633 nm": 64, "650 nm": 63}, "permittivity_at_633_nm": {"ε1": -7.7, "ε2": 26}, "dip_in_reflectance": {"wavelength_nm": 740, "reflectance_percent": 60}, "interband_ε2": {"0.5 eV": 61, "0.75 eV": 46, "1 eV": 40, "1.25 eV": 26, "1.5 eV": 23, "2 eV": 26, "3 eV": 7.8, "5 eV": 2.1}, "plasmonic_quality_−ε1/ε2_at_633_nm": 0.29, "colour_CIELAB": {"L*": 86, "a*": -2, "b*": -2, "C*": 3}, "sunlight_absorbed_by_an_opaque_piece_percent": 32, "daylight_through_a_10_nm_film_percent": 19, "width_of_hyperbolic_range_eV": 0.0, "absorption_of_a_small_sphere_in_water_um2_per_um3": {"400 to 700 nm": 14, "700 to 1350 nm": 5.2}, "mean_interband_ε2_from_800_to_2500_nm": 37}, "structure": {"cell": {"a": 4.461, "b": 17.728, "c": 7.806}, "sites": [["Sr", "4c", 0, 0.376, 0.25], ["Mg", "4a", 0, 0, 0], ["Mg", "4c", 0, 0.5806, 0.25], ["Mg", "8f", 0, 0.1863, 0.0619], ["Ga", "4c", 0, 0.7376, 0.25]], "relaxed_in": "r²SCAN", "starting_structure": "a calculated one from the Alexandria database"}, "ground_state": {"method": "r²SCAN", "program": "dft", "energy_above_hull_meV_per_atom": 33, "magnetic_order": "none"}, "notes_on_the_results": {"notes": ["The free electrons' plasma energy is 4.00 eV (4.7 along a, 3.4 along b and 3.8 along c). The plasmon is given for light polarised along a, where the crystal conducts best. That polarisation's ε₁ first rises through zero at 1.66 eV, but with an ε₂ of 20 that is too damped to count as a plasmon. The lowest zero that is sharp, or has little loss, is the plasmon at 10.90 eV.", "For light polarised along a, the ε₂ of the transitions between bands is already over 1 at 0.3 eV, the lowest energy that is looked at, so no onset is given. A clear window, in which it stays under 1 just above the plasmon, is looked for only where the plasmon lies under 5 eV.", "At 633 nm, depending on the polarisation, it reflects 63% along a, 67% along b and 62% along c, a contrast of 5 points.", "The absorption of a small sphere of it in water has no strong, clear peak between 0.5 and 5 eV, but rises to 252 μm² per μm³ by 5 eV. The sphere's plasmon needs ε₁ near −3.5 and a small ε₂.", "From 1.66 eV to 1.86 eV, ε₁ is negative for one polarisation and positive for another. But to count as hyperbolic it has to be larger in size than ε₂ in both, and no such range is 0.05 eV wide. Within that stretch it comes nearest at 1.76 eV, where ε is 2.7 + 23i along a, −11 + 25i along b and −5.7 + 26i along c."]}, "run_times": {"this_property": ["r²SCAN single point with independent-particle optics (12 atoms, 240 k-points, 120-point k-mesh for the optics, 160 bands, k·p interpolation between the k-points): 2.1 min on 4 vCPUs (AMD EPYC)."]}}